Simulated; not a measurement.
{"reaction": "ZnMe(Me-amd) → Zn(Me-amd) + Me", "what": "Loss of Me from (N,N'-dimethylacetamidinato)(methyl)zinc as a radical, in the gas", "ligands": {"Me": "methyl", "Me-amd": "N,N'-dimethylacetamidinato"}, "about": "Each species is calculated as one uncharged molecule in vacuum, in its lowest form found, whatever its form in a real solid, liquid or vapour. Molecules are chosen to fill series, and some have never been made.", "series": ["Loss of X from Zn(Me-amd)X as a radical, in the gas", "Loss of Me from ZnMeZ as a radical, in the gas"], "method": {"program": "The DFT code, in Gaussian basis sets, with all electrons and scalar relativity (X2C).", "structures": "Shapes, conformers and spins were searched with the learned potential OrbMol-v2. The lowest few of each spin were then relaxed in PBE0-D3(BJ), which also gave the harmonic vibrations. That used x2c-TZVPPall on C and H, and the energies' basis on other atoms.", "energies": "Single points on those structures, each with a search for lower electronic states, in x2c-TZVPPall (quadruple zeta from K on) with added diffuse functions, and with no counterpoise correction. Open shells are unrestricted, and so is a singlet where that lowers it. Each species has the spin that is lowest in ωB97M-V, which is the main method. ωB97M(2) is a double hybrid.", "CCSD(T)": "On restricted Hartree–Fock orbitals, in x2c-TZVPPall, plus MP2's change on going to x2c-QZVPPall with added diffuse functions. Hf to Hg instead have cc-pwCVTZ-PP and cc-pwCVQZ-PP, with core potentials. The valence is correlated, with any shells just under it, and the rest is frozen. It isn't extrapolated to a complete basis.", "thermal_terms": "An ideal gas at 1 bar, of rigid rotors with PBE0-D3(BJ)'s unscaled harmonic vibrations. The entropy of modes under about 100 cm⁻¹ is damped by Grimme's formula. Only one conformer counts, so entropies and free energies of floppy molecules are rough. All the methods share these terms, and the spin–orbit shift.", "charges_and_bond_orders": "Intrinsic charges and spin populations come from the DFT code's own form of intrinsic atomic orbitals, and bond orders are Wiberg–Mayer indices in similar orbitals.", "spin_orbit_coupling": "Only degenerate radicals' first-order lowering is counted, from their PBE0 orbitals, or for a free atom from the DFT code's built-in PBE atom."}, "check_against_measurements": "Bonds like this one missed the check: ωB97M-V puts the first bonds of ZnEt2, CdMe2 and HgMe2 15 to 26% over their measured values, and CCSD(T) is high too. On 36 measured main-group bond enthalpies (nearly all to H, halogens or alkyls, and none of them to Ga or In), ωB97M-V is off by a mean of 10 kJ/mol (3.1%), and passes the marks that were set beforehand.", "check_of_the_search": "Of 139 random reactions that were searched again, with 2.5 times the effort and other random starts, 0 of 263 species and 2 of 32 saddles came out over 4 kJ/mol lower. The largest fall in a barrier was 41 kJ/mol (13%). The reaction enthalpies moved by a mean of 0.1 kJ/mol (0.04%). That leaves out 1 whose repeat hadn't ended.", "products_less_reactants": {"enthalpy_at_298_K_kJ_per_mol": {"ωB97M-V": 311.8, "PBE0-D3(BJ)": 298.8, "r²SCAN-D4": 286.2, "ωB97M(2)": 312.4, "CCSD(T)": 316.9}, "agreement": "The 5 values agree on its sign. They span 31 kJ/mol, or 10% of ωB97M-V's.", "its_parts_kJ_per_mol": {"ωB97M-V electronic energy": 324.2, "spin–orbit shift": 0.0, "PBE0-D3(BJ) zero-point energy": -15.5, "heating to 298 K": 3.1}, "PBE0-D3(BJ)_entropy_at_298_K_J_per_mol_K": 149, "ωB97M-V_Gibbs_energy_at_1_bar_kJ_per_mol": {"298 K": 267, "500 K": 235, "700 K": 202}, "D3(BJ)_dispersion's_part_of_PBE0's_value_kJ_per_mol": 5.1}, "the_broken_bond_in_PBE0-D3(BJ)": {"ligand": "Me", "distances_Å": {"Zn–C": 1.934}, "bond_order": 0.62, "relaxed_force_constant_N_per_m": 224, "ligand's_intrinsic_charge_e": -0.57, "ligand's_Bader_charge_e": -0.4, "electronic_energy_to_part_the_unrelaxed_fragments_kJ_per_mol": 348, "their_relaxation_afterwards_kJ_per_mol": {"the rest": -1, "the ligand": -37}}, "ceilings_on_the_rate": {"method": "A rough ceiling, as no path was searched: the equilibrium constant, times the rate at which the two products would rejoin if every collision of hard spheres 5 Å across did so, and at most kT/h. A barrier to rejoining, a change of spin or the need to line up makes the real rate lower, perhaps by powers of ten. It's the forward rate alone, in the high-pressure limit, so a small molecule at a reactor's pressure can be far slower, and a surface far faster. The rates aren't checked against measurements, and an error of 10 kJ/mol changes one 8-fold at 300 °C. The methods share their entropies, whose error can be tenfold too, and isn't in the spread.", "200 °C": {"log10_of_the_rate_per_s": {"ωB97M-V": -16.4, "PBE0-D3(BJ)": -15.0, "r²SCAN-D4": -13.6, "ωB97M(2)": -16.5, "CCSD(T)": -17.0}, "spread_across_methods_in_powers_of_ten": 3.4, "in_ωB97M-V": {"set_by": "the products' parting", "ΔH_kJ_per_mol": 311, "log10_of_the_prefactor_of_exp(−ΔH/RT)_per_s": 18.0}}, "300 °C": {"log10_of_the_rate_per_s": {"ωB97M-V": -10.4, "PBE0-D3(BJ)": -9.2, "r²SCAN-D4": -8.0, "ωB97M(2)": -10.4, "CCSD(T)": -10.8}, "spread_across_methods_in_powers_of_ten": 2.8, "in_ωB97M-V": {"set_by": "the products' parting", "ΔH_kJ_per_mol": 311, "log10_of_the_prefactor_of_exp(−ΔH/RT)_per_s": 18.0}}, "400 °C": {"log10_of_the_rate_per_s": {"ωB97M-V": -6.1, "PBE0-D3(BJ)": -5.1, "r²SCAN-D4": -4.1, "ωB97M(2)": -6.2, "CCSD(T)": -6.5}, "spread_across_methods_in_powers_of_ten": 2.4, "in_ωB97M-V": {"set_by": "the products' parting", "ΔH_kJ_per_mol": 310, "log10_of_the_prefactor_of_exp(−ΔH/RT)_per_s": 17.9}}}, "species": [{"species": "ZnMe(Me-amd)", "name": "(N,N'-dimethylacetamidinato)(methyl)zinc", "formula": "C5H12N2Zn", "spin": "singlet", "starts_relaxed": {"by the learned potential": 24, "by DFT, until clearly higher": 1}, "in_PBE0-D3(BJ)": {"bonds_to_the_centre": [{"ligand": "Me", "count": 1, "distances_Å": {"Zn–C": 1.934}, "bond_order": 0.62, "relaxed_force_constant_N_per_m": 224, "ligand's_intrinsic_charge_e": -0.57}, {"ligand": "Me-amd", "count": 1, "binds": "by 2 of its 2 possible donor atoms", "distances_Å": {"Zn–N": [2.023, 2.033]}, "sum_of_those_bonds'_orders": 0.45, "ligand's_intrinsic_charge_e": -0.72}], "angles_degrees": {"C–Zn–N": [147, 148], "N–Zn–N": [66]}, "centre's_charge_e": {"intrinsic": 1.29, "Bader": 1.0}, "dipole_moment_D": 2.62, "highest_filled_level_eV": -5.71, "orbital_gap_eV": 5.4, "zero_point_energy_kJ_per_mol": 435.5, "entropy_at_298_K_J_per_mol_K": 457, "strongest_harmonic_infrared_bands_[cm⁻¹,km/mol]": [[1274, 75], [1435, 155], [1599, 510], [2986, 228], [3037, 75]], "atoms_Å": "Zn 0.000 0.000 0.000; C 1.501 -0.714 -0.989; H 1.224 -1.644 -1.491; H 2.349 -0.927 -0.335; H 1.835 -0.012 -1.757; C -2.810 1.493 -0.951; N -1.807 0.927 -0.095; C -1.905 0.900 1.222; C -3.057 1.444 2.002; N -0.859 0.333 1.801; C -0.749 0.195 3.224; H -2.974 2.563 -0.772; H -2.489 1.389 -1.987; H -3.781 0.989 -0.865; H -3.830 1.856 1.359; H -2.710 2.227 2.681; H -3.493 0.658 2.621; H -0.758 1.159 3.750; H 0.195 -0.292 3.464; H -1.549 -0.420 3.657"}}, {"species": "Zn(Me-amd)", "name": "(N,N'-dimethylacetamidinato)zinc", "formula": "C4H9N2Zn", "spin": "doublet", "⟨S²⟩_in_ωB97M-V": 0.752, "starts_relaxed": {"by the learned potential": 24, "by DFT, until clearly higher": 1}, "in_PBE0-D3(BJ)": {"bonds_to_the_centre": [{"ligand": "Me-amd", "count": 1, "binds": "by 2 of its 2 possible donor atoms", "distances_Å": {"Zn–N": [2.052, 2.057]}, "sum_of_those_bonds'_orders": 0.51, "ligand's_intrinsic_charge_e": -0.76}], "angles_degrees": {"N–Zn–N": [65]}, "centre's_charge_e": {"intrinsic": 0.76, "Bader": 0.57}, "centre's_intrinsic_spin_population": 0.75, "dipole_moment_D": 2.49, "highest_filled_level_eV": -4.83, "orbital_gap_eV": 2.96, "zero_point_energy_kJ_per_mol": 341.8, "entropy_at_298_K_J_per_mol_K": 411, "strongest_harmonic_infrared_bands_[cm⁻¹,km/mol]": [[1261, 53], [1433, 142], [1551, 53], [1584, 398], [2986, 228]], "atoms_Å": "Zn 0.000 0.000 0.000; C -0.471 2.949 1.500; N 0.165 1.911 0.743; C 1.365 2.024 0.204; C 2.221 3.247 0.308; N 1.762 0.948 -0.455; C 3.032 0.866 -1.113; H -0.638 3.864 0.918; H 0.087 3.224 2.404; H -1.450 2.596 1.825; H 2.431 3.639 -0.689; H 1.751 4.027 0.901; H 3.182 2.990 0.758; H 3.123 -0.110 -1.590; H 3.879 0.969 -0.422; H 3.155 1.623 -1.900"}}, {"species": "Me", "name": "methyl radical", "formula": "CH3", "smiles": "[CH3]", "spin": "doublet", "⟨S²⟩_in_ωB97M-V": 0.753}], "run_times": ["search over shapes, conformers and spins, with the learned potential OrbMol-v2, 3 runs (4 to 20 atoms): 14 to 72 s each on 4 vCPUs (AMD EPYC).", "PBE0-D3(BJ) relaxations and vibrations, in the DFT code, 2 runs (16 to 20 atoms): 191 to 229 s each on 8 vCPUs (AMD EPYC).", "single points in four functionals, with PBE0's charges and bond orders, in the DFT code, 2 runs (16 to 20 atoms): 62 to 109 s each on 8 vCPUs (AMD EPYC).", "PBE0-D3(BJ) relaxations and vibrations, in the DFT code (4 atoms): 14 s on 4 vCPUs (Intel Xeon).", "single points in four functionals, with PBE0's charges and bond orders, in the DFT code (4 atoms): 15 s on 4 vCPUs (AMD EPYC).", "CCSD(T) in a triple-zeta basis, and MP2 in a quadruple-zeta one, in the DFT code (20 atoms): 730 s on 16 vCPUs (AMD EPYC).", "CCSD(T) in a triple-zeta basis, and MP2 in a quadruple-zeta one, in the DFT code, in which at least one calculation stopped for want of memory (16 atoms): 120 s on 16 vCPUs (AMD EPYC).", "CCSD(T) in a triple-zeta basis, and MP2 in a quadruple-zeta one, in the DFT code (16 atoms): 820 s on 32 vCPUs (AMD EPYC).", "CCSD(T) in a triple-zeta basis, and MP2 in a quadruple-zeta one, in the DFT code (4 atoms): 4 s on 4 vCPUs (AMD EPYC).", "PBE0-D3(BJ) single points of the two unrelaxed fragments, in the DFT code (16 atoms): 13 s on 4 vCPUs (AMD EPYC)."]}